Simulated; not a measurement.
{"formula": "LaPtF7", "space_group": "P2_1/c", "property": "spin–orbit splittings at the band edges", "method": {"name": "r²SCAN with spin–orbit coupling", "program": "dft", "known_error": "In our tests on 11 semiconductors with no atom heavier than tellurium, r²SCAN's split-off energies were typically 5% under the measured ones (in Carrier and Wei, arXiv:cond-mat/0403409), while its gaps are usually too narrow, and its spin splittings have had only one test against measurement (Sakano et al., arXiv:1205.3005)."}, "notes": ["The bands, and so the gap, were made self-consistent with spin–orbit coupling, with no atom moved.", "The crystal has an inversion, which with time reversal keeps every level twofold, so no band's spins are split.", "The remaining notes are on the crystal's structure and ground state.", "In our tests on compounds of Rh, Ir, Pd, Pt or Au with oxygen or a halogen, the gap in r²SCAN was typically 30 to 50% narrower than HSE06's, which may itself be too wide.", "With spin–orbit coupling a gap in r²SCAN is usually too narrow, so it needn't be nearer the real one than the gap without."], "caution": "The crystal's structure or ground state is in some doubt; see the notes after the results.", "structure": {"cell": {"a": 9.257, "b": 5.623, "c": 12.416, "beta": 118.45}, "sites": [["La", "4e", 0.1896, 0.2387, 0.2637], ["Pt", "4e", 0.2732, 0.7441, 0.0421], ["F", "4e", 0.0353, 0.7429, 0.9519], ["F", "4e", 0.0376, 0.608, 0.7303], ["F", "4e", 0.2608, 0.5644, 0.1707], ["F", "4e", 0.2717, 0.0337, 0.1262], ["F", "4e", 0.2799, 0.0495, 0.4624], ["F", "4e", 0.2893, 0.5728, 0.4159], ["F", "4e", 0.489, 0.2364, 0.3645]], "relaxed_in": "r²SCAN", "starting_structure": "a guess, made by putting other elements into another crystal's structure, and relaxing or resizing it with learned potentials"}, "values": {"r²SCAN_gap_without_the_coupling_eV": 3.11, "r²SCAN_gap_with_the_coupling_eV": 2.88, "valence_top_at": "Γ", "conduction_bottom_at": "Γ", "valence_spin_splitting_meV": 0, "valence_spin_splitting_coefficient_α_eV_Å": 0, "conduction_spin_splitting_meV": 0, "conduction_spin_splitting_coefficient_α_eV_Å": 0}, "ground_state": {"method": "r²SCAN", "program": "dft", "energy_above_hull_meV_per_atom": 0, "magnetic_order": "none"}, "notes_on_the_results": {"notes": ["Without the coupling, neither edge is a threefold level that lies clear of the other bands, so no split-off energy is given.", "The remaining notes are on the crystal's structure and ground state.", "The ground state's band edges weren't searched for again with spin–orbit coupling, so its gap with that may be too wide."]}, "run_times": {"this_property": ["r²SCAN+SOC single point with band energies (36 atoms, 24 k-points, with a search for the band edges over many further k-points): 39 s on 16 vCPUs (AMD EPYC)."]}}